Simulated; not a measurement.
{"material": "amorphous SiO₂/largely crystalline HfO₂ with an oxide layer of 50% Lu and 50% Sr", "family": "dipole layers between amorphous silica and largely crystalline hafnia", "design": {"dopant": "Sr", "codopant": "Lu", "share": 50}, "added_cations_1e14_per_cm2": {"Lu": 3.63, "Sr": 3.63}, "method": "Learned potentials made this structure. NEP89 quenched the two films, and PET-MAD relaxed them, and then, with every mass set to 25 u, melted the middle of the stack at 5000 K, held it at 3200 K for 4.5 ps, cooled it to 1400 K in 9 ps and then to 100 K, and relaxed it. r²SCAN at 500 eV (PAW, Γ point, dipole correction) then relaxed it for up to 12 steps, towards 0.12 eV/Å. Atoms tagged 0 stayed where the potentials put them, and those tagged 2 moved as one body. The undoped stacks' and crystalline oxides' values were calculated beforehand in the DFT code, with the same PAW files. A threshold shift is the vacuum step of a blank, which is the same stack with a layer of HfO₂, less this stack's.", "check_against_measurements": "This method missed its check: for six elements, differences between mean shifts were 0.32 V off, where 0.25 was allowed and predicting no change gives 0.44. That supports a large change's direction, and not its size. The other quantities are unchecked. No measured shift was compared for Lu. Measured with Sr alone, in other stacks: the most negative of five caps of unknown dose (Kirsch et al., Applied Physics Letters, 2008), whose shifts were 0.25 to 0.6 V in size (Sivasubramani et al., VLSI Symposium 2007).", "limits": "There is no silicon channel, gate metal or fixed charge, and the layer was put at the interface by hand. The potentials have no explicit long-range electrostatics. PET-MAD's energies favour large dipoles more than r²SCAN's do, so it probably exaggerates differences between layers. The slab's free faces can set its gap. The melt's height is fixed by an assumed volume for each oxide, which the added thickness mostly repeats.", "note": "This is one small glass. Its step scatters from glass to glass by 0.6 to 1.2 V, depending on the layer, so only the mean of many is a prediction. A state's shares are as the DFT code divides it among the atoms, and another division would give other shares.", "zero_of_the_shifts": "The blank only adds HfO₂ to HfO₂, which should shift nothing, yet its vacuum step lies 0.26 ± 0.05 V from that of the stack with no layer, for an unknown cause. So the zero of these shifts is unsure by about that much, and those from the blank were mostly more negative than the measured ones.", "threshold_shift_of_all_cells_V": {"mean": -0.801, "standard_error": 0.08, "cells": 128, "mean_from_the_stack_with_no_layer": -0.537}, "r2SCAN": {"vacuum_step_hafnia_less_silica_eV": 0.701, "slab_gap_eV": 3.277, "highest_filled_state_shares": {"O": 0.93, "Si": 0.0, "Hf": 0.02, "Sr": 0.01, "Lu": 0.03}, "lowest_empty_state_shares": {"O": 0.71, "Si": 0.23, "Hf": 0.0, "Sr": 0.05, "Lu": 0.01}, "threshold_shift_V": -1.699, "largest_force_left_eV_per_angstrom": 0.118, "dopants": {"Lu": {"effective_coordination_number": 5.31, "oxygen_bond_angstrom": 2.193, "share_of_its_oxygens_on_Si": 0.32, "share_of_its_oxygens_on_Hf": 0.73}, "Sr": {"effective_coordination_number": 4.76, "oxygen_bond_angstrom": 2.524, "share_of_its_oxygens_on_Si": 0.35, "share_of_its_oxygens_on_Hf": 0.65}}, "Si_O_Si_bridges": 44, "oxygens_on_one_Si": 8, "O_O_bonds": 0}, "structure_from_the_learned_potentials": {"cell_angstrom": [10.5, 10.5, 29.0], "elements": "O O Si Si Si Si O Si O O O Si O O O O O O O O Si Si Si Si O O O O O O O Si O O O O O O Si O Si O O O Si Si Si Si O O Si Si Si O O O Si O O O O O O Si Si Si O O O O O O Hf O O O Hf O Hf O O Hf Hf O Hf O O O O Hf O Hf Hf O O O O O O O O O O O O O O O O Hf O O Hf Hf O Hf O O O O Hf Hf Hf O Hf Hf Hf Hf O O O O O O Hf O O O O Hf Hf O O Hf Sr Lu Lu O Sr O O O O O O O Sr Sr Lu O Lu O", "tags": "010000111110011101010010010000100010011011011011111011111011000100110000112111222221222122211122112221212111111212222112121212211211222112112121111111111111111111", "positions_angstrom": [[1.488, 1.186, 6.846], [3.547, 1.234, 10.01], [5.208, 3.607, 6.19], [2.001, 6.512, 8.41], [0.108, 1.765, 7.54], [2.524, 10.424, 6.62], [0.105, 3.538, 11.083], [7.664, 0.876, 11.877], [3.484, 1.825, 12.53], [2.913, 9.722, 11.623], [6.673, 2.147, 11.915], [10.142, 4.735, 7.84], [2.964, 9.984, 8.138], [7.252, 7.667, 10.168], [4.78, 9.373, 9.811], [9.188, 1.377, 11.564], [0.076, 7.246, 5.046], [0.993, 6.429, 13.556], [6.92, 10.474, 6.058], [5.382, 9.8, 12.288], [5.449, 0.636, 6.392], [6.545, 5.991, 6.331], [3.598, 6.206, 10.8], [3.738, 6.014, 6.054], [5.057, 3.62, 7.806], [6.51, 3.897, 9.974], [7.717, 6.801, 5.575], [5.443, 2.107, 5.713], [2.614, 6.814, 5.222], [1.752, 9.341, 5.688], [2.394, 7.001, 9.908], [5.653, 4.68, 8.869], [9.348, 0.839, 7.031], [1.266, 7.563, 7.414], [7.868, 6.938, 12.722], [9.539, 5.99, 7.019], [3.376, 6.123, 7.64], [4.438, 7.429, 11.498], [9.411, 4.578, 10.666], [9.103, 8.836, 6.161], [4.401, 9.042, 11.332], [0.055, 1.695, 9.167], [10.342, 3.314, 7.06], [9.242, 8.7, 10.835], [6.666, 3.736, 11.594], [9.23, 7.217, 5.975], [2.827, 0.926, 11.462], [5.958, 9.976, 13.806], [4.49, 5.349, 9.81], [9.138, 4.412, 9.086], [10.499, 1.916, 10.78], [4.172, 0.146, 9.017], [2.488, 5.78, 13.598], [8.254, 4.214, 11.742], [9.651, 6.187, 10.912], [5.338, 2.716, 16.048], [8.41, 7.263, 11.291], [7.96, 9.428, 8.255], [1.212, 1.065, 11.384], [7.321, 10.449, 10.582], [6.523, 4.466, 5.764], [3.907, 4.44, 5.627], [3.986, 0.092, 5.872], [7.907, 9.153, 9.842], [1.427, 7.761, 5.798], [8.323, 10.082, 6.829], [5.704, 4.544, 12.561], [2.79, 5.463, 11.941], [5.176, 6.732, 5.864], [1.083, 5.178, 8.45], [6.45, 5.825, 7.982], [5.37, 0.556, 8.011], [7.552, 1.951, 19.717], [2.397, 5.425, 20.278], [7.645, 4.212, 22.132], [5.715, 5.834, 15.616], [6.181, 9.63, 18.696], [7.927, 8.507, 19.026], [7.646, 7.993, 23.511], [0.65, 6.746, 21.929], [4.146, 4.217, 22.141], [5.896, 5.328, 22.415], [4.144, 7.996, 23.516], [7.834, 4.091, 15.341], [5.896, 0.084, 22.423], [0.646, 4.216, 22.141], [9.395, 1.447, 23.903], [5.943, 5.569, 20.352], [2.395, 1.452, 23.911], [4.145, 2.748, 23.535], [5.896, 1.449, 23.901], [0.833, 6.757, 19.728], [7.499, 6.678, 19.628], [9.405, 5.888, 20.098], [2.396, 9.144, 23.948], [2.396, 3.896, 23.954], [5.13, 0.601, 14.597], [0.853, 5.49, 18.199], [9.392, 3.892, 23.953], [0.648, 9.47, 22.131], [4.138, 1.498, 21.948], [3.489, 2.344, 17.946], [2.394, 6.701, 23.894], [9.398, 2.995, 19.98], [7.644, 1.494, 21.946], [7.748, 3.048, 17.917], [2.309, 0.298, 20.349], [2.75, 7.83, 19.497], [2.339, 2.878, 20.121], [6.486, 4.338, 16.66], [5.987, 0.311, 20.352], [4.134, 6.746, 21.93], [0.767, 1.506, 16.324], [0.648, 7.994, 23.516], [5.898, 9.14, 23.943], [2.396, 0.09, 22.428], [7.646, 9.467, 22.124], [0.45, 8.421, 18.742], [0.828, 0.526, 18.305], [4.144, 9.471, 22.131], [2.253, 9.594, 18.667], [0.645, 2.747, 23.535], [4.123, 1.691, 19.851], [9.397, 6.697, 23.883], [0.552, 1.767, 19.894], [9.396, 5.328, 22.415], [2.395, 5.334, 22.42], [4.21, 6.416, 19.732], [10.196, 2.614, 15.214], [5.899, 3.894, 23.954], [7.669, 5.663, 17.968], [2.816, 9.704, 16.754], [5.894, 6.7, 23.881], [0.647, 1.499, 21.948], [7.646, 2.745, 23.531], [5.726, 9.888, 16.798], [9.483, 0.398, 20.257], [9.394, 9.137, 23.941], [0.68, 2.95, 17.894], [2.395, 4.055, 18.492], [9.397, 0.084, 22.424], [3.941, 5.306, 18.096], [7.644, 6.74, 21.927], [4.218, 0.8, 16.604], [7.862, 1.514, 15.779], [9.417, 4.33, 18.331], [5.85, 6.482, 13.669], [2.638, 1.574, 15.464], [4.384, 7.716, 16.29], [4.208, 0.022, 18.66], [9.801, 0.139, 16.31], [2.538, 4.371, 14.35], [5.746, 2.795, 19.774], [7.612, 0.543, 18.273], [7.472, 0.145, 13.336], [5.508, 7.695, 18.866], [9.788, 4.589, 14.093], [0.97, 8.064, 11.863], [9.444, 9.863, 18.278], [5.995, 8.509, 14.416], [3.937, 2.805, 14.287], [3.638, 6.824, 14.038]]}, "structure_after_r2SCAN": {"cell_angstrom": [10.5, 10.5, 29.0], "elements": "O O Si Si Si Si O Si O O O Si O O O O O O O O Si Si Si Si O O O O O O O Si O O O O O O Si O Si O O O Si Si Si Si O O Si Si Si O O O Si O O O O O O Si Si Si O O O O O O Hf O O O Hf O Hf O O Hf Hf O Hf O O O O Hf O Hf Hf O O O O O O O O O O O O O O O O Hf O O Hf Hf O Hf O O O O Hf Hf Hf O Hf Hf Hf Hf O O O O O O Hf O O O O Hf Hf O O Hf Sr Lu Lu O Sr O O O O O O O Sr Sr Lu O Lu O", "tags": "010000111110011101010010010000100010011011011011111011111011000100110000112111222221222122211122112221212111111212222112121212211211222112112121111111111111111111", "positions_angstrom": [[1.488, 1.186, 6.846], [3.601, 1.282, 9.987], [5.208, 3.607, 6.19], [2.001, 6.512, 8.41], [0.108, 1.765, 7.54], [2.524, 10.424, 6.62], [0.257, 3.624, 11.028], [7.88, 0.921, 11.842], [3.742, 1.971, 12.525], [3.114, 9.873, 11.763], [6.86, 2.163, 11.916], [10.142, 4.735, 7.84], [2.964, 9.984, 8.138], [7.433, 7.703, 10.22], [4.846, 9.453, 9.854], [9.38, 1.462, 11.539], [0.076, 7.246, 5.046], [1.543, 6.597, 13.748], [6.92, 10.474, 6.058], [5.665, 9.704, 12.325], [5.449, 0.636, 6.392], [6.545, 5.991, 6.331], [3.645, 6.269, 10.787], [3.738, 6.014, 6.054], [5.057, 3.62, 7.806], [6.501, 3.901, 9.992], [7.717, 6.801, 5.575], [5.443, 2.107, 5.713], [2.614, 6.814, 5.222], [1.752, 9.341, 5.688], [2.389, 6.98, 9.915], [5.653, 4.68, 8.869], [9.348, 0.839, 7.031], [1.266, 7.563, 7.414], [8.315, 7.093, 12.726], [9.539, 5.99, 7.019], [3.376, 6.123, 7.64], [4.446, 7.517, 11.439], [9.537, 4.639, 10.634], [9.103, 8.836, 6.161], [4.552, 9.114, 11.396], [0.161, 1.703, 9.163], [10.342, 3.314, 7.06], [9.463, 8.779, 10.717], [6.807, 3.752, 11.594], [9.23, 7.217, 5.975], [3.018, 1.061, 11.51], [6.337, 9.982, 13.807], [4.525, 5.404, 9.785], [9.152, 4.41, 9.083], [10.681, 1.999, 10.764], [4.172, 0.146, 9.017], [2.996, 5.854, 13.667], [8.356, 4.31, 11.667], [9.862, 6.231, 10.804], [6.12, 2.81, 15.955], [8.698, 7.34, 11.236], [7.96, 9.428, 8.255], [1.4, 1.221, 11.441], [7.504, 10.525, 10.537], [6.523, 4.466, 5.764], [3.907, 4.44, 5.627], [3.986, 0.092, 5.872], [8.048, 9.193, 9.841], [1.427, 7.761, 5.798], [8.323, 10.082, 6.829], [5.918, 4.49, 12.689], [3.027, 5.472, 12.003], [5.176, 6.732, 5.864], [1.083, 5.178, 8.45], [6.45, 5.825, 7.982], [5.37, 0.556, 8.011], [8.428, 2.083, 19.755], [3.284, 5.581, 20.295], [8.54, 4.382, 22.153], [6.438, 5.94, 15.71], [7.026, 9.808, 18.655], [8.75, 8.651, 19.039], [8.541, 8.163, 23.532], [1.545, 6.917, 21.951], [5.04, 4.388, 22.163], [6.791, 5.499, 22.436], [5.038, 8.166, 23.538], [8.551, 4.182, 15.216], [6.791, 0.255, 22.445], [1.54, 4.387, 22.162], [10.29, 1.618, 23.925], [6.822, 5.756, 20.36], [3.289, 1.622, 23.932], [5.04, 2.918, 23.556], [6.79, 1.62, 23.922], [1.715, 6.901, 19.763], [8.38, 6.808, 19.615], [10.274, 6.037, 20.095], [3.29, 9.315, 23.969], [3.29, 4.067, 23.975], [5.532, 0.659, 14.521], [1.722, 5.653, 18.218], [10.287, 4.063, 23.974], [1.543, 9.641, 22.152], [5.033, 1.669, 21.969], [4.394, 2.543, 17.98], [3.289, 6.872, 23.916], [10.256, 3.142, 19.987], [8.539, 1.665, 21.967], [8.598, 3.18, 17.879], [3.202, 0.464, 20.367], [3.614, 7.989, 19.533], [3.214, 3.037, 20.144], [7.326, 4.406, 16.634], [6.874, 0.449, 20.348], [5.028, 6.917, 21.952], [1.542, 1.606, 16.394], [1.542, 8.165, 23.537], [6.792, 9.31, 23.964], [3.29, 0.26, 22.45], [8.54, 9.637, 22.146], [1.326, 8.562, 18.794], [1.678, 0.68, 18.341], [5.038, 9.642, 22.152], [3.111, 9.749, 18.715], [1.54, 2.918, 23.557], [5.005, 1.851, 19.876], [10.291, 6.868, 23.904], [1.424, 1.933, 19.931], [10.29, 5.498, 22.436], [3.29, 5.505, 22.441], [5.087, 6.591, 19.758], [10.873, 2.641, 15.312], [6.793, 4.064, 23.975], [8.521, 5.788, 17.947], [3.64, 9.84, 16.797], [6.788, 6.87, 23.903], [1.542, 1.67, 21.97], [8.54, 2.916, 23.553], [6.62, 10.193, 16.74], [10.366, 0.55, 20.289], [10.289, 9.308, 23.962], [1.545, 3.102, 17.918], [3.257, 4.22, 18.523], [10.292, 0.254, 22.445], [4.777, 5.5, 18.106], [8.538, 6.911, 21.948], [5.004, 0.997, 16.613], [8.638, 1.514, 15.869], [10.28, 4.475, 18.344], [6.408, 6.484, 13.769], [3.363, 1.779, 15.549], [5.07, 7.779, 16.426], [5.069, 0.192, 18.655], [10.655, 0.142, 16.325], [3.026, 4.426, 14.396], [6.639, 2.945, 19.811], [8.503, 0.688, 18.293], [7.819, 0.126, 13.258], [6.321, 7.877, 18.807], [10.593, 4.532, 14.106], [1.118, 8.33, 12.286], [10.304, 9.97, 18.336], [6.453, 8.549, 14.47], [4.58, 2.931, 14.207], [4.245, 6.792, 14.053]]}, "run_times": ["melt and quench of 2 cells with the learned potential PET-MAD, 64 runs (162 atoms): 1,963 to 6,374 s each on 4 vCPUs (AMD EPYC, Intel Xeon).", "r²SCAN relaxation, 128 runs (162 atoms): 132 to 959 s each on 16 vCPUs (AMD EPYC, Intel Xeon).", "HSE06 single point, 4 runs (162 atoms): 443 to 1,154 s each on 16 vCPUs (AMD EPYC, Intel Xeon)."]}